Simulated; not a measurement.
{"material": "amorphous SiO₂/largely crystalline HfO₂ with an oxide layer of 75% Zr and 25% Dy", "family": "dipole layers between amorphous silica and largely crystalline hafnia", "design": {"dopant": "Dy", "codopant": "Zr", "share": 75}, "added_cations_1e14_per_cm2": {"Dy": 1.81, "Zr": 5.44}, "method": "Learned potentials made this structure. NEP89 quenched the two films, and PET-MAD relaxed them, and then, with every mass set to 25 u, melted the middle of the stack at 5000 K, held it at 3200 K for 4.5 ps, cooled it to 1400 K in 9 ps and then to 100 K, and relaxed it. r²SCAN in our DFT code at 500 eV (PAW, Γ point, dipole correction) then relaxed it for up to 12 steps, towards 0.12 eV/Å. Atoms tagged 0 stayed where the potentials put them, and those tagged 2 moved as one body. The undoped stacks' and crystalline oxides' values were calculated beforehand in our DFT code, with the same PAW files. A threshold shift is the vacuum step of a blank, which is the same stack with a layer of HfO₂, less this stack's. The learned potential is poor for open 4f shells, so it melted Y in place of Dy, and only the DFT relaxation tells the two apart. There Dy is trivalent, with its 4f electrons held in the core, so their levels are left out of the gap.", "check_against_measurements": "This method missed its check: for six elements, differences between mean shifts were 0.32 V off, where 0.25 was allowed and predicting no change gives 0.44. That supports a large change's direction, and not its size. The other quantities are unchecked. Measured with Dy alone, in other stacks: about −0.25 V from a 1 nm cap, of which an unknown share reached the interface (Van Elshocht et al., Journal of Vacuum Science and Technology B 27, 209, 2009). No measured shift was compared for Zr.", "limits": "There is no silicon channel, gate metal or fixed charge, and the layer was put at the interface by hand. The potentials have no explicit long-range electrostatics. PET-MAD's energies favour large dipoles more than r²SCAN's do, so it probably exaggerates differences between layers. The slab's free faces can set its gap. The melt's height is fixed by an assumed volume for each oxide, which the added thickness mostly repeats.", "note": "This is one small glass. Its step scatters from glass to glass by 0.6 to 1.2 V, depending on the layer, so only the mean of many is a prediction. A state's shares are as our DFT code divides it among the atoms, and another division would give other shares.", "caution": "Some of these results are doubtful; see the notes after them.", "zero_of_the_shifts": "The blank only adds HfO₂ to HfO₂, which should shift nothing, yet its vacuum step lies 0.26 ± 0.05 V from that of the stack with no layer, for an unknown cause. So the zero of these shifts is unsure by about that much, and those from the blank were mostly more negative than the measured ones. This layer's mean shift is negative from the blank and positive from the stack with no layer, so the calculation doesn't show which way it moves a threshold.", "threshold_shift_of_all_cells_V": {"mean": -0.199, "standard_error": 0.063, "cells": 128, "mean_from_the_stack_with_no_layer": 0.065}, "r2SCAN": {"vacuum_step_hafnia_less_silica_eV": -1.46, "slab_gap_eV": 4.05, "highest_filled_state_shares": {"O": 0.95, "Si": 0.02, "Hf": 0.0, "Dy": 0.01, "Zr": 0.01}, "lowest_empty_state_shares": {"O": 0.4, "Si": 0.0, "Hf": 0.59, "Dy": 0.0, "Zr": 0.01}, "threshold_shift_V": 0.194, "largest_force_left_eV_per_angstrom": 0.057, "dopants": {"Dy": {"effective_coordination_number": 5.26, "oxygen_bond_angstrom": 2.28, "share_of_its_oxygens_on_Si": 0.17, "share_of_its_oxygens_on_Hf": 0.5}, "Zr": {"effective_coordination_number": 4.36, "oxygen_bond_angstrom": 2.026, "share_of_its_oxygens_on_Si": 0.58, "share_of_its_oxygens_on_Hf": 0.25}}, "Si_O_Si_bridges": 40, "oxygens_on_one_Si": 16, "O_O_bonds": 0}, "structure_from_the_learned_potentials": {"cell_angstrom": [10.5, 10.5, 29.0], "elements": "O O Si O O O O O O Si Si O Si Si Si O O O Si O O O Si O O O Si Si O O Si O O O Si O Si O O Si O O O O O Si O Si O Si Si O O Si Si Si O O O O O Si O O O O Si Si O O O O Hf O O Hf Hf O O Hf O O O Hf O O O O O O O O O Hf O O O Hf Hf O O Hf O Hf O O Hf O Hf O Hf O O O Hf O Hf Hf O O O O O Hf Hf O Hf Hf Hf Hf O O O O O O Hf O O O O Hf O O O O Dy Zr O Zr O O Zr O Zr O Zr O Dy O O Zr O O O O O", "tags": "01111011100000101111101111100001011011100010001001100011011011101101010121122121111122211211222211222111122221212111122222112112111111221122222211111111111111111111111", "positions_angstrom": [[4.499, 5.243, 7.938], [2.18, 2.464, 9.167], [4.93, 1.044, 13.401], [4.54, 7.893, 15.202], [3.514, 8.434, 12.139], [5.368, 9.921, 7.768], [6.647, 8.942, 14.011], [1.526, 3.886, 11.45], [10.376, 5.687, 10.325], [0.792, 3.009, 8.589], [7.914, 2.068, 6.314], [8.447, 5.785, 8.448], [2.76, 0.124, 5.574], [0.438, 2.083, 5.804], [8.929, 6.359, 9.926], [2.792, 8.955, 5.16], [10.483, 1.634, 12.592], [9.076, 7.997, 10.035], [1.946, 5.751, 14.721], [8.021, 5.863, 11.148], [0.06, 10.15, 10.802], [0.823, 3.657, 5.419], [4.137, 8.263, 10.664], [6.135, 0.874, 9.756], [9.47, 8.688, 12.651], [7.891, 10.167, 11.227], [2.582, 2.945, 10.615], [3.788, 9.513, 7.961], [1.086, 4.467, 7.87], [6.609, 2.054, 5.309], [2.963, 7.455, 5.991], [4.023, 6.709, 10.126], [4.731, 3.863, 5.684], [5.283, 0.409, 11.982], [4.541, 5.25, 9.601], [4.02, 1.155, 5.155], [4.32, 6.736, 16.414], [0.55, 5.372, 15.399], [4.36, 10.23, 14.303], [8.201, 5.135, 6.991], [9.337, 1.757, 5.561], [6.716, 5.608, 6.422], [5.583, 5.769, 16.533], [8.079, 3.522, 7.018], [2.84, 0.066, 7.193], [6.01, 0.874, 8.184], [6.001, 4.967, 10.177], [5.057, 2.26, 5.842], [9.622, 5.495, 6.22], [10.46, 4.236, 11.042], [6.276, 10.239, 10.911], [3.342, 8.028, 7.468], [1.396, 0.926, 5.114], [5.08, 5.308, 6.409], [0.918, 0.524, 11.869], [6.849, 4.795, 11.569], [7.493, 1.018, 7.505], [2.254, 1.504, 11.454], [3.69, 5.039, 18.307], [1.676, 6.366, 6.008], [2.483, 4.539, 13.856], [5.463, 9.238, 15.029], [10.197, 3.156, 9.782], [4.261, 6.503, 5.611], [3.495, 9.338, 9.572], [7.301, 3.208, 11.656], [0.707, 5.04, 6.358], [9.239, 9.19, 11.141], [0.707, 1.94, 7.386], [3.79, 3.962, 10.346], [5.08, 1.998, 7.455], [5.735, 8.737, 10.638], [9.093, 4.734, 22.347], [5.613, 10.269, 20.199], [5.763, 2.243, 19.533], [3.841, 2.148, 23.453], [7.341, 2.148, 23.455], [9.357, 8.947, 16.319], [5.59, 6.097, 23.828], [2.108, 9.041, 18.086], [2.071, 10.295, 20.128], [3.665, 2.51, 18.207], [7.385, 7.734, 18.151], [9.059, 8.944, 18.506], [0.337, 8.871, 22.071], [9.094, 3.292, 23.877], [3.841, 8.87, 22.068], [0.451, 5.02, 18.236], [1.708, 7.125, 13.917], [3.845, 6.148, 21.869], [5.483, 5.049, 20.208], [2.168, 7.563, 19.596], [7.335, 8.869, 22.07], [9.086, 9.983, 22.354], [7.339, 6.15, 21.869], [9.087, 0.848, 23.827], [2.064, 5.055, 20.269], [0.361, 6.406, 19.751], [5.589, 9.986, 22.357], [7.346, 3.62, 22.061], [2.09, 3.29, 23.871], [0.39, 1.126, 19.78], [1.2, 2.127, 15.224], [2.086, 3.705, 18.7], [9.195, 5.021, 20.149], [0.342, 6.151, 21.868], [5.594, 4.736, 22.346], [5.59, 0.852, 23.834], [0.338, 7.393, 23.458], [9.166, 10.238, 20.214], [3.84, 7.394, 23.457], [4.106, 7.662, 17.76], [9.085, 8.538, 23.882], [2.081, 2.318, 20.167], [5.376, 3.837, 18.251], [8.119, 3.193, 14.702], [7.331, 6.264, 19.72], [0.34, 2.147, 23.451], [2.089, 6.094, 23.824], [3.844, 3.618, 22.059], [2.089, 0.848, 23.824], [0.337, 0.9, 21.868], [5.58, 7.568, 19.878], [7.421, 1.151, 19.846], [7.336, 7.394, 23.458], [7.276, 4.503, 18.639], [9.23, 3.788, 18.31], [2.089, 9.982, 22.352], [5.722, 9.09, 18.472], [3.875, 6.428, 19.769], [8.716, 5.115, 16.788], [0.526, 2.455, 18.131], [8.667, 2.086, 17.14], [0.36, 10.266, 18.199], [3.847, 0.9, 21.87], [2.089, 8.537, 23.88], [3.819, 1.104, 19.715], [7.438, 10.345, 18.325], [7.337, 0.9, 21.871], [0.342, 3.62, 22.057], [5.586, 8.541, 23.886], [2.093, 4.734, 22.346], [9.09, 6.096, 23.826], [5.592, 3.294, 23.872], [3.771, 2.116, 13.491], [5.98, 9.939, 16.374], [10.41, 0.865, 16.268], [2.631, 8.833, 13.969], [6.321, 5.197, 13.028], [1.863, 2.711, 13.562], [6.349, 1.48, 14.004], [2.957, 6.042, 15.962], [7.16, 1.582, 15.905], [3.86, 10.133, 18.305], [8.574, 8.921, 14.399], [9.097, 7.514, 19.971], [9.868, 6.592, 16.329], [2.038, 9.179, 16.088], [7.112, 5.138, 15.04], [9.675, 4.012, 12.414], [8.75, 0.54, 14.717], [8.51, 2.392, 12.99], [1.508, 10.19, 13.12], [0.21, 7.639, 18.015], [9.056, 2.3, 19.829], [8.527, 6.908, 14.848], [6.006, 3.027, 16.532]]}, "structure_after_r2SCAN": {"cell_angstrom": [10.5, 10.5, 29.0], "elements": "O O Si O O O O O O Si Si O Si Si Si O O O Si O O O Si O O O Si Si O O Si O O O Si O Si O O Si O O O O O Si O Si O Si Si O O Si Si Si O O O O O Si O O O O Si Si O O O O Hf O O Hf Hf O O Hf O O O Hf O O O O O O O O O Hf O O O Hf Hf O O Hf O Hf O O Hf O Hf O Hf O O O Hf O Hf Hf O O O O O Hf Hf O Hf Hf Hf Hf O O O O O O Hf O O O O Hf O O O O Dy Zr O Zr O O Zr O Zr O Zr O Dy O O Zr O O O O O", "tags": "01111011100000101111101111100001011011100010001001100011011011101101010121122121111122211211222211222111122221212111122222112112111111221122222211111111111111111111111", "positions_angstrom": [[4.499, 5.243, 7.938], [2.214, 2.494, 9.125], [5.308, 1.143, 13.39], [4.828, 7.969, 15.084], [3.726, 8.524, 12.139], [5.368, 9.921, 7.768], [6.964, 8.957, 13.845], [1.669, 3.974, 11.358], [10.499, 5.746, 10.218], [0.792, 3.009, 8.589], [7.914, 2.068, 6.314], [8.447, 5.785, 8.448], [2.76, 0.124, 5.574], [0.438, 2.083, 5.804], [9.054, 6.432, 9.848], [2.792, 8.955, 5.16], [10.719, 1.773, 12.526], [9.297, 8.069, 9.904], [2.331, 5.834, 14.626], [8.154, 6.011, 11.099], [0.29, 10.268, 10.75], [0.823, 3.657, 5.419], [4.284, 8.312, 10.638], [6.19, 0.902, 9.746], [9.724, 8.728, 12.512], [8.107, 10.196, 11.068], [2.708, 3.008, 10.525], [3.788, 9.513, 7.961], [1.086, 4.467, 7.87], [6.609, 2.054, 5.309], [2.963, 7.455, 5.991], [4.13, 6.758, 10.122], [4.731, 3.863, 5.684], [5.601, 0.405, 12.015], [4.654, 5.302, 9.588], [4.02, 1.155, 5.155], [4.699, 6.8, 16.3], [0.951, 5.302, 15.235], [4.722, 10.349, 14.313], [8.201, 5.135, 6.991], [9.337, 1.757, 5.561], [6.716, 5.608, 6.422], [6.007, 5.893, 16.398], [8.079, 3.522, 7.018], [2.84, 0.066, 7.193], [6.01, 0.874, 8.184], [6.116, 5.062, 10.173], [5.057, 2.26, 5.842], [9.622, 5.495, 6.22], [10.594, 4.328, 10.993], [6.477, 10.249, 10.853], [3.342, 8.028, 7.468], [1.396, 0.926, 5.114], [5.08, 5.308, 6.409], [1.133, 0.635, 11.848], [7.04, 4.875, 11.516], [7.493, 1.018, 7.505], [2.494, 1.608, 11.442], [4.196, 5.146, 18.173], [1.676, 6.366, 6.008], [2.923, 4.75, 13.629], [5.82, 9.266, 14.906], [10.25, 3.183, 9.813], [4.261, 6.503, 5.611], [3.551, 9.357, 9.582], [7.527, 3.298, 11.525], [0.707, 5.04, 6.358], [9.478, 9.259, 11.015], [0.707, 1.94, 7.386], [3.94, 3.976, 10.283], [5.08, 1.998, 7.455], [5.88, 8.772, 10.564], [9.605, 4.861, 22.19], [6.143, 10.374, 20.039], [6.258, 2.345, 19.402], [4.353, 2.274, 23.296], [7.853, 2.275, 23.298], [9.826, 8.962, 16.162], [6.102, 6.223, 23.671], [2.579, 9.185, 18.035], [2.561, 10.396, 19.932], [4.178, 2.612, 18.049], [7.878, 7.825, 18.02], [9.553, 9.03, 18.343], [0.849, 8.998, 21.914], [9.606, 3.419, 23.72], [4.353, 8.997, 21.911], [0.963, 5.108, 18.08], [1.964, 7.316, 14.078], [4.357, 6.275, 21.712], [5.986, 5.164, 20.055], [2.65, 7.687, 19.501], [7.847, 8.996, 21.913], [9.598, 10.11, 22.197], [7.851, 6.277, 21.712], [9.598, 0.975, 23.67], [2.568, 5.164, 20.116], [0.861, 6.496, 19.587], [6.101, 10.113, 22.2], [7.858, 3.747, 21.904], [2.602, 3.416, 23.714], [0.868, 1.257, 19.618], [1.684, 2.265, 15.116], [2.596, 3.799, 18.556], [9.709, 5.132, 19.995], [0.853, 6.278, 21.711], [6.106, 4.863, 22.189], [6.102, 0.978, 23.676], [0.85, 7.52, 23.3], [9.632, 10.348, 20.061], [4.352, 7.521, 23.3], [4.504, 7.761, 17.625], [9.597, 8.665, 23.725], [2.604, 2.416, 20.024], [5.885, 3.943, 18.126], [8.54, 3.231, 14.619], [7.844, 6.357, 19.565], [0.851, 2.274, 23.294], [2.601, 6.221, 23.667], [4.355, 3.745, 21.902], [2.601, 0.974, 23.667], [0.849, 1.026, 21.711], [6.061, 7.669, 19.71], [7.928, 1.243, 19.685], [7.848, 7.521, 23.301], [7.79, 4.576, 18.524], [9.752, 3.871, 18.12], [2.601, 10.108, 22.195], [6.217, 9.18, 18.315], [4.363, 6.538, 19.623], [9.191, 5.235, 16.674], [1.054, 2.55, 18.002], [9.249, 2.155, 16.973], [0.796, 10.365, 18.078], [4.359, 1.026, 21.713], [2.601, 8.664, 23.723], [4.347, 1.226, 19.552], [7.929, 10.473, 18.116], [7.849, 1.027, 21.714], [0.853, 3.746, 21.9], [6.098, 8.668, 23.729], [2.605, 4.86, 22.189], [9.602, 6.223, 23.669], [6.104, 3.421, 23.715], [4.158, 2.23, 13.42], [6.451, 9.869, 16.245], [10.994, 0.774, 16.024], [2.933, 9.014, 13.959], [6.596, 5.221, 13.017], [2.276, 2.893, 13.466], [6.75, 1.563, 13.946], [3.346, 6.054, 15.883], [7.706, 1.637, 15.834], [4.369, 10.244, 18.162], [8.894, 8.948, 14.288], [9.612, 7.622, 19.815], [10.362, 6.669, 16.145], [2.365, 9.534, 16.002], [7.535, 5.182, 14.958], [9.834, 4.174, 12.378], [9.152, 0.539, 14.642], [8.752, 2.485, 12.859], [1.705, 10.308, 13.116], [0.726, 7.727, 17.852], [9.549, 2.41, 19.667], [8.931, 6.952, 14.732], [6.557, 3.125, 16.442]]}, "notes_on_the_results": {"known_limit": "Where our DFT code holds a lanthanide's 4f shell in the core, it uses pslibrary's PAW files with an added f projector. That projector was set by agreement with VASP, so a repeat in VASP isn't wholly independent. "}, "run_times": ["melt and quench of 2 cells with the learned potential PET-MAD, 64 runs (167 atoms): 2,020 to 5,222 s each on 4 vCPUs (AMD EPYC, Intel Xeon).", "r²SCAN relaxation in our DFT code, 128 runs (167 atoms): 122 to 805 s each on 16 vCPUs (AMD EPYC, Intel Xeon).", "HSE06 single point in our DFT code, 4 runs (167 atoms): 458 to 646 s each on 16 vCPUs (AMD EPYC)."]}